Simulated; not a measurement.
{"formula": "ScSe2", "space_group": "C2/m", "property": "point defect", "of": {"defect": "As on Se's site", "site": ["Se", "4i", 0.459, 0, 0.7884]}, "method": {"name": "r²SCAN supercell at one k-point, searched from several starting structures in PBEsol, corrected for its size, and set against HSE06's band edges", "program": "VASP 6.6.1, with our DFT code for the band edges and the permittivity, and pydefect 0.10.1 for the correction", "known_error": "Twenty-four acceptors' levels were 0.26 eV from measured ones on average, and mostly too deep; formation energies were 0.5 eV off for Schottky and Frenkel pairs, nearly all in halides, and a like calculation of neutral oxygen vacancies was 0.8 eV off."}, "notes": ["Charges from +1 to −1 were calculated, in a supercell of 48 atoms whose images lie 9.5 Å apart. There, at one mean-value k-point, away from Γ, VASP relaxed eleven defect structures with PBEsol, and then, with r²SCAN, the best at each charge that the defect held. A relaxation stops, often at its first step in the second functional, once it is predicted to gain under 4 meV more in the first or 8 meV in the second, and that gain is counted. One that runs out of steps may have up to 50 meV left. The size correction (after Kumagai and Oba) uses a static permittivity of 12 to 24 by axis. Of two sites it is on the one that is lowest at a charge of −1, by 0.32 eV in PBEsol. Its other charges were started only there, and on another site its levels may differ."], "caution": "Some of these results are doubtful; see the notes after them.", "values": {"host_band_gap_eV": 0.9, "stable_charges": [1, 0, -1], "transition_levels": [{"charges": "+1/0", "above_valence_band_eV": 0.08, "below_conduction_band_eV": 0.82}, {"charges": "0/-1", "above_valence_band_eV": 0.59, "below_conduction_band_eV": 0.31}], "formation_energy_with_fermi_level_at_valence_band_top_eV": {"+1": 1.67, "0": 1.75, "-1": 2.35}, "formation_energy_with_fermi_level_in_mid_gap_eV": 1.75, "growth_for_these_energies": {"favours_the_defect": "most", "chemical_potentials_from_elements_at_0_K_eV": {"As": -0.35, "Se": 0.0}, "in_equilibrium_with": ["the phases into which the crystal would decompose, in its place", "elemental Se", "solid As₂Se₃ from the Materials Project"]}, "unpaired_electrons": {"+1": 0, "0": 1, "-1": 0}, "capture_of_a_carrier": {"charge_before": -1, "captures": "hole", "zero_phonon_line_eV": 0.6, "relaxation_energy_eV": 0.68, "mean_phonon_energy_meV": 11, "huang_rhys_factor": 59.6, "classical_barrier_to_nonradiative_capture_eV": 0.0, "emission_peak_if_radiative_eV": null, "emission_width_at_300_K_eV": null}}, "structure": {"cell": {"a": 14.258, "b": 3.891, "c": 5.368, "beta": 99.61}, "sites": [["Sc", "4i", 0.1761, 0, 0.2168], ["Se", "4i", 0.1872, 0, 0.7228], ["Se", "4i", 0.459, 0, 0.7884]], "relaxed_in": "r²SCAN", "starting_structure": "a calculated one from the Alexandria database"}, "ground_state": {"method": "r²SCAN", "program": "our DFT code", "energy_above_hull_meV_per_atom": 58, "magnetic_order": "none"}, "notes_on_the_results": {"notes": ["Aligned by the mean electrostatic potential, HSE06's valence-band top lies 0.21 eV below r²SCAN's, and its conduction-band bottom 0.27 eV above r²SCAN's, whose gap is 0.41 eV with the supercell's settings. Unless it is said below, a deep level stays put while those edges move, so its depth changes by that edge's shift.", "At a charge of −1, it has 2 Se at 2.42 Å and 2 Sc at 2.80 Å, where Se had 1 Se at 2.38 Å and 2 Sc at 2.73 Å, and lies 0.3 Å off the site, and one Se atom has moved 0.8 Å towards the defect's site. At a charge of 0, with one unpaired electron and 48% of the atoms' spin on one As, it has 1 Se at 2.35 Å and 2 Sc at 2.73 Å, where Se had 1 Se at 2.38 Å and 2 Sc at 2.73 Å. At a charge of +1, it has 2 Se at 2.37 to 2.78 Å and 2 Sc at 2.77 Å, where Se had 1 Se at 2.38 Å and 2 Sc at 2.73 Å, and lies 0.4 Å off the site.", "These energies put the crystal 58 meV per atom above its competing phases of other formulas, so it is taken as level with them, which narrows the chemical potentials' range or fixes them.", "At a charge of −1 the defect can capture a hole from the valence-band top, which frees 0.60 eV. The atoms then move, by 11.9 amu^½ Å in mass-weighted distance, and give 0.68 eV to phonons, which is more than that, so it gives off no light. Of that relaxation, 0.06 eV is the correction for the cell's size, mostly for the ions' polarisation beyond it. The motion and its forces are only those within the cell. By the forces that set off that motion, the phonons' mean energy is 11 meV, and so the Huang–Rhys factor is 60. The two states' parabolas cross 0.00 eV up, which is the classical barrier to capture without light. Any error in HSE06's gap passes into these energies. Stiff modes rule the phonons' mean energy, so the Huang–Rhys factor is a lower bound. In our tests in GaN, this method's emission peaks were 0.15 to 0.9 eV too low.", "Not every starting structure settled in the search for a distortion that traps a hole at a charge of −1, so a lower state at a charge of 0 may have been missed.", "No growth is in equilibrium with so unstable a crystal. Its own atoms' chemical potentials are on average 0.06 eV higher than those that are used, and one element's may be many times that, which would shift the formation energies, but not the levels.", "The level (+1/0) lies inside r²SCAN's own valence band, and would leave the gap if it moved with that edge to HSE06's. The level (+1/0) lies so near the valence-band top that the charge +1 may not be stable. Only the nearest neighbours are listed, so longer bonds may be left out.", "The remaining notes are on the crystal's structure and ground state.", "In r²SCAN, a gap as narrow as this crystal's is often half the real one, or less."]}, "run_times": {"this_property": ["Our DFT code, r²SCAN single point (6 atoms, 72 k-points): 6 s on 4 vCPUs (AMD EPYC).", "Our DFT code, HSE06 single point with band energies (6 atoms, 135 k-points, bands at 6 k-points): 2.0 min on 16 vCPUs (AMD EPYC).", "Our DFT code, r²SCAN single point with band energies (6 atoms, 144 k-points, bands at 4 k-points): 7 s on 4 vCPUs (AMD EPYC).", "Our DFT code, r²SCAN DFPT Γ-point phonons, permittivity and Born charges with their ground state (6 atoms, 162 k-points, further k-points of its own for the field's response): 33 s on 16 vCPUs (AMD EPYC).", "pydefect, finite-size charge corrections, 20 runs: 2 to 4 s each on 4 vCPUs (AMD EPYC), summing to 56 s.", "Its runs, timed or not, include those on the perfect crystal, and any on an element, but not those behind its hull of competing phases."]}}